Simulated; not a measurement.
{"formula": "Li2CaHfSe4", "space_group": "P2/m", "property": "band gap", "method": {"name": "HSE06, without phonons or spin–orbit coupling, but for the values that name the coupling", "program": "dft", "known_error": "In our tests on 150 semiconductors to which it gave 1 to 4 eV, HSE06 missed the measured gap by 0.3 eV on average, and was up to about 1 eV too narrow in ionic ones."}, "notes": ["The change that spin–orbit coupling makes to the gap is from HSE06 made self-consistent with it.", "In our tests on 16 gaps under 4 eV, HSE06 with the coupling was 0.2 eV narrower than measured on average, and it can be 1 eV narrower in an ionic crystal."], "structure": {"cell": {"a": 6.796, "b": 3.943, "c": 6.952, "beta": 109.02}, "sites": [["Li", "1a", 0, 0, 0], ["Li", "1f", 0, 0.5, 0.5], ["Ca", "1e", 0.5, 0.5, 0], ["Hf", "1g", 0.5, 0, 0.5], ["Se", "2m", 0.2517, 0, 0.7267], ["Se", "2n", 0.257, 0.5, 0.2712]], "relaxed_in": "r²SCAN", "starting_structure": "a calculated one from the Alexandria database"}, "values": {"band_gap_eV": 1.56, "gap_type": "direct", "valence_top_at": "Γ", "conduction_bottom_at": "Γ", "least_direct_gap_eV": 1.56, "band_gap_with_spin_orbit_eV": 1.43, "least_direct_gap_with_spin_orbit_eV": 1.43}, "ground_state": {"method": "r²SCAN", "program": "dft", "energy_above_hull_meV_per_atom": 49, "band_gap_eV": 1.12, "band_gap_with_spin_orbit_eV": 1.02, "magnetic_order": "none"}, "run_times": {"this_property": ["HSE06 single point with band energies (8 atoms, 96 k-points, bands at 3 k-points): 33 s on 16 vCPUs (Intel Xeon).", "HSE06 single point (8 atoms, 30 k-points): 8 s on 16 vCPUs (AMD EPYC).", "HSE06+SOC single point (8 atoms, 30 k-points): 54 s on 16 vCPUs (Intel Xeon).", "Together these used 25 vCPU-minutes."]}}